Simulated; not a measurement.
{"material": "amorphous SiO₂/largely crystalline HfO₂ with an oxide layer of 50% W and 50% Zr", "family": "dipole layers between amorphous silica and largely crystalline hafnia", "design": {"dopant": "W", "codopant": "Zr", "share": 50}, "added_cations_1e14_per_cm2": {"W": 3.63, "Zr": 3.63}, "method": "Learned potentials made this structure. NEP89 quenched the two films, and PET-MAD relaxed them, and then, with every mass set to 25 u, melted the middle of the stack at 5000 K, held it at 3200 K for 4.5 ps, cooled it to 1400 K in 9 ps and then to 100 K, and relaxed it. r²SCAN at 500 eV (PAW, Γ point, dipole correction) then relaxed it for up to 12 steps, towards 0.12 eV/Å. Atoms tagged 0 stayed where the potentials put them, and those tagged 2 moved as one body. The undoped stacks' and crystalline oxides' values were calculated beforehand in the DFT code, with the same PAW files. A threshold shift is the vacuum step of a blank, which is the same stack with a layer of HfO₂, less this stack's.", "check_against_measurements": "This method missed its check: for six elements, differences between mean shifts were 0.32 V off, where 0.25 was allowed and predicting no change gives 0.44. That supports a large change's direction, and not its size. The other quantities are unchecked. No measured shift was compared for W. No measured shift was compared for Zr.", "limits": "There is no silicon channel, gate metal or fixed charge, and the layer was put at the interface by hand. The potentials have no explicit long-range electrostatics. PET-MAD's energies favour large dipoles more than r²SCAN's do, so it probably exaggerates differences between layers. The slab's free faces can set its gap. The melt's height is fixed by an assumed volume for each oxide, which the added thickness mostly repeats.", "note": "This is one small glass. Its step scatters from glass to glass by 0.6 to 1.2 V, depending on the layer, so only the mean of many is a prediction. A state's shares are as the DFT code divides it among the atoms, and another division would give other shares.", "zero_of_the_shifts": "The blank only adds HfO₂ to HfO₂, which should shift nothing, yet its vacuum step lies 0.26 ± 0.05 V from that of the stack with no layer, for an unknown cause. So the zero of these shifts is unsure by about that much, and those from the blank were mostly more negative than the measured ones. This layer's mean shift is negative from the blank and positive from the stack with no layer, so the calculation doesn't show which way it moves a threshold.", "threshold_shift_of_all_cells_V": {"mean": -0.053, "standard_error": 0.065, "cells": 128, "mean_from_the_stack_with_no_layer": 0.211}, "r2SCAN": {"vacuum_step_hafnia_less_silica_eV": -1.321, "slab_gap_eV": 3.119, "highest_filled_state_shares": {"O": 0.95, "Si": 0.0, "Hf": 0.05, "Zr": 0.0, "W": 0.0}, "lowest_empty_state_shares": {"O": 0.41, "Si": 0.01, "Hf": 0.01, "Zr": 0.02, "W": 0.55}, "threshold_shift_V": -0.682, "largest_force_left_eV_per_angstrom": 0.155, "dopants": {"W": {"effective_coordination_number": 4.17, "oxygen_bond_angstrom": 1.809, "share_of_its_oxygens_on_Si": 0.25, "share_of_its_oxygens_on_Hf": 0.25}, "Zr": {"effective_coordination_number": 5.12, "oxygen_bond_angstrom": 2.062, "share_of_its_oxygens_on_Si": 0.42, "share_of_its_oxygens_on_Hf": 0.32}}, "Si_O_Si_bridges": 42, "oxygens_on_one_Si": 12, "O_O_bonds": 0}, "structure_from_the_learned_potentials": {"cell_angstrom": [10.5, 10.5, 31.0], "elements": "O O Si O Si Si Si O O O O Si O O O O O O O Si O Si O Si O Si Si O O Si O Si O O O O O Si O O Si O Si Si O O Si O O O O Si Si O O O Si O Si O O O O O O O O Si O Si Si O Hf O O Hf O Hf O O Hf O Hf O O O O O Hf Hf O O Hf O O O O Hf O O Hf O O O O O O O Hf Hf O O O O Hf O Hf O Hf Hf O O Hf Hf Hf O O Hf O O Hf O Hf O O O O Hf O Hf O O O O O Zr O O O O O W O O O Zr O O W Zr W O O O O O O O W Zr O O", "tags": "0111000110110110100101010110110110111100010001011111101100011000100111012211111112222121122112112121121111221221212222211222112122222111221121211111111111111111111111111111", "positions_angstrom": [[1.367, 3.552, 9.427], [1.259, 4.938, 11.608], [6.784, 5.025, 9.923], [4.443, 4.535, 12.331], [2.68, 0.043, 7.632], [1.785, 3.06, 7.931], [7.221, 2.867, 6.316], [6.572, 10.434, 11.942], [8.896, 9.101, 11.359], [1.906, 1.447, 7.864], [8.626, 1.127, 11.018], [3.927, 8.329, 12.721], [5.672, 4.278, 9.019], [10.098, 4.005, 15.814], [4.952, 7.104, 13.04], [3.459, 10.0, 8.978], [2.711, 3.323, 13.857], [0.466, 3.497, 7.006], [2.461, 7.602, 8.958], [10.446, 6.67, 18.175], [6.526, 1.433, 5.915], [1.208, 1.161, 16.518], [8.234, 2.994, 7.668], [7.803, 10.227, 10.883], [9.153, 5.465, 6.938], [5.512, 5.736, 12.403], [9.348, 1.882, 12.263], [6.089, 9.77, 7.149], [0.16, 2.57, 11.639], [5.495, 0.486, 13.047], [8.081, 5.749, 9.256], [0.019, 8.9, 11.264], [8.44, 2.982, 13.038], [5.876, 3.805, 6.529], [1.364, 0.376, 15.023], [0.339, 7.374, 11.699], [5.989, 6.087, 10.875], [1.369, 3.439, 11.012], [10.291, 7.312, 8.251], [7.688, 7.738, 7.726], [4.943, 3.433, 7.84], [4.956, 4.747, 15.256], [8.811, 6.591, 8.059], [9.366, 3.856, 6.786], [3.839, 0.305, 6.484], [3.706, 8.388, 11.115], [5.399, 0.698, 6.881], [2.78, 2.75, 11.358], [9.249, 5.402, 12.314], [6.824, 5.182, 13.206], [2.6, 8.063, 13.594], [0.266, 5.921, 12.414], [7.996, 4.401, 12.411], [5.242, 8.067, 8.939], [7.45, 3.961, 10.944], [0.441, 7.181, 19.649], [3.756, 8.474, 9.51], [8.5, 3.417, 5.396], [6.584, 8.789, 8.316], [4.798, 1.893, 12.654], [5.066, 7.502, 17.611], [1.533, 9.385, 7.336], [3.312, 3.668, 7.629], [7.314, 9.8, 9.365], [9.707, 0.919, 13.526], [0.505, 9.265, 9.728], [5.182, 1.82, 8.071], [0.335, 10.328, 13.874], [8.772, 3.721, 18.285], [3.728, 3.116, 12.613], [1.046, 8.33, 8.514], [0.792, 9.841, 12.38], [8.444, 9.567, 24.069], [4.946, 0.502, 25.596], [4.945, 3.998, 21.938], [1.486, 0.169, 19.888], [1.49, 9.292, 21.904], [4.88, 5.17, 20.267], [8.398, 9.29, 21.86], [4.977, 9.272, 21.893], [10.195, 2.716, 21.436], [10.192, 5.435, 23.788], [1.44, 4.316, 24.073], [3.194, 0.179, 23.785], [3.193, 5.426, 23.778], [2.475, 8.232, 16.724], [10.194, 0.184, 23.777], [7.799, 1.385, 17.506], [1.51, 5.34, 20.316], [6.694, 6.902, 25.17], [1.442, 0.501, 25.598], [10.225, 9.514, 20.046], [4.896, 0.049, 20.294], [1.44, 2.943, 25.548], [3.126, 4.061, 20.098], [8.57, 6.76, 21.308], [4.939, 2.944, 25.551], [8.28, 5.076, 20.052], [3.192, 2.9, 23.591], [6.58, 6.388, 19.771], [6.663, 2.554, 21.506], [8.441, 5.754, 25.604], [8.532, 9.12, 17.868], [1.452, 3.99, 21.974], [1.508, 6.728, 21.786], [1.406, 1.509, 21.495], [10.193, 8.158, 23.591], [6.693, 8.156, 23.587], [6.743, 7.82, 21.442], [10.194, 6.905, 25.176], [4.943, 5.753, 25.593], [3.242, 6.563, 19.75], [10.194, 2.908, 23.59], [8.463, 1.495, 21.742], [3.194, 6.899, 25.166], [3.193, 8.152, 23.582], [10.195, 1.651, 25.171], [6.695, 0.183, 23.78], [6.694, 1.649, 25.175], [3.155, 2.591, 21.485], [6.651, 1.074, 19.995], [8.445, 0.501, 25.597], [1.443, 9.566, 24.069], [3.194, 1.649, 25.176], [10.29, 8.057, 21.437], [4.914, 1.451, 21.798], [8.443, 8.196, 25.543], [3.18, 7.951, 21.454], [4.943, 8.194, 25.54], [8.445, 2.943, 25.545], [4.943, 4.311, 24.072], [6.694, 5.431, 23.781], [8.444, 4.318, 24.075], [4.497, 4.825, 17.991], [7.638, 7.655, 15.906], [4.941, 6.731, 21.634], [1.446, 8.195, 25.542], [4.945, 9.565, 24.069], [1.507, 0.335, 17.854], [8.518, 0.168, 20.216], [1.446, 5.754, 25.599], [3.335, 1.287, 19.866], [6.688, 2.904, 23.594], [10.052, 1.472, 19.788], [10.225, 4.39, 20.202], [1.639, 4.18, 15.257], [3.176, 9.292, 19.934], [0.729, 5.885, 13.987], [2.558, 5.835, 15.849], [10.399, 7.538, 16.757], [7.391, 3.241, 15.831], [8.888, 8.836, 16.133], [6.872, 5.5, 17.143], [8.877, 6.365, 18.469], [10.084, 1.484, 16.551], [6.924, 7.541, 18.082], [6.557, 3.898, 19.952], [1.175, 5.582, 18.068], [5.691, 4.25, 16.7], [1.551, 7.55, 15.156], [8.947, 2.955, 16.743], [8.092, 10.311, 15.551], [8.337, 4.014, 21.876], [5.735, 10.108, 17.205], [5.302, 2.318, 16.863], [6.056, 0.81, 14.543], [1.941, 2.596, 16.414], [4.457, 9.771, 13.214], [6.44, 0.935, 16.381], [3.275, 6.711, 17.654], [10.275, 8.948, 14.659], [6.649, 8.97, 19.775]]}, "structure_after_r2SCAN": {"cell_angstrom": [10.5, 10.5, 31.0], "elements": "O O Si O Si Si Si O O O O Si O O O O O O O Si O Si O Si O Si Si O O Si O Si O O O O O Si O O Si O Si Si O O Si O O O O Si Si O O O Si O Si O O O O O O O O Si O Si Si O Hf O O Hf O Hf O O Hf O Hf O O O O O Hf Hf O O Hf O O O O Hf O O Hf O O O O O O O Hf Hf O O O O Hf O Hf O Hf Hf O O Hf Hf Hf O O Hf O O Hf O Hf O O O O Hf O Hf O O O O O Zr O O O O O W O O O Zr O O W Zr W O O O O O O O W Zr O O", "tags": "0111000110110110100101010110110110111100010001011111101100011000100111012211111112222121122112112121121111221221212222211222112122222111221121211111111111111111111111111111", "positions_angstrom": [[1.367, 3.552, 9.427], [1.392, 4.906, 11.603], [6.802, 5.005, 9.914], [4.51, 4.569, 12.327], [2.68, 0.043, 7.632], [1.785, 3.06, 7.931], [7.221, 2.867, 6.316], [6.686, 10.459, 11.954], [8.912, 9.008, 11.348], [1.906, 1.447, 7.864], [8.797, 1.031, 10.976], [4.023, 8.29, 12.652], [5.672, 4.278, 9.019], [10.231, 3.458, 15.312], [5.105, 7.132, 13.043], [3.459, 10.0, 8.978], [2.768, 3.258, 13.815], [0.466, 3.497, 7.006], [2.461, 7.602, 8.958], [10.714, 6.096, 17.736], [6.526, 1.433, 5.915], [1.493, 0.864, 16.285], [8.234, 2.994, 7.668], [7.875, 10.189, 10.869], [9.153, 5.465, 6.938], [5.617, 5.733, 12.403], [9.499, 1.804, 12.223], [6.089, 9.77, 7.149], [0.328, 2.497, 11.65], [5.54, 0.456, 13.006], [8.081, 5.749, 9.256], [0.036, 8.815, 11.234], [8.522, 2.881, 12.934], [5.876, 3.805, 6.529], [1.716, 0.259, 14.74], [0.373, 7.304, 11.703], [6.053, 6.082, 10.871], [1.5, 3.41, 11.01], [10.291, 7.312, 8.251], [7.688, 7.738, 7.726], [4.943, 3.433, 7.84], [5.102, 4.105, 14.917], [8.811, 6.591, 8.059], [9.366, 3.856, 6.786], [3.839, 0.305, 6.484], [3.743, 8.255, 11.076], [5.399, 0.698, 6.881], [2.945, 2.759, 11.303], [9.365, 5.282, 12.264], [6.941, 5.141, 13.161], [2.687, 8.014, 13.48], [0.365, 5.84, 12.417], [8.083, 4.322, 12.352], [5.242, 8.067, 8.939], [7.483, 3.917, 10.897], [0.861, 6.362, 19.21], [3.756, 8.474, 9.51], [8.5, 3.417, 5.396], [6.584, 8.789, 8.316], [4.957, 1.932, 12.702], [5.503, 7.12, 17.112], [1.533, 9.385, 7.336], [3.312, 3.668, 7.629], [7.314, 9.8, 9.365], [9.863, 0.847, 13.51], [0.505, 9.265, 9.728], [5.182, 1.82, 8.071], [0.539, 10.253, 13.746], [9.073, 3.23, 17.805], [3.842, 3.123, 12.613], [1.046, 8.33, 8.514], [0.882, 9.788, 12.242], [8.808, 8.758, 23.617], [5.31, -0.306, 25.144], [5.293, 3.199, 21.487], [1.824, -0.568, 19.451], [1.882, 8.503, 21.432], [5.22, 4.414, 19.839], [8.769, 8.501, 21.421], [5.308, 8.483, 21.414], [10.547, 1.934, 20.991], [10.555, 4.626, 23.335], [1.803, 3.507, 23.621], [3.558, -0.63, 23.332], [3.556, 4.617, 23.326], [2.748, 8.045, 16.636], [10.558, -0.625, 23.324], [8.02, 0.905, 17.294], [1.864, 4.534, 19.915], [7.058, 6.093, 24.717], [1.806, -0.308, 25.145], [10.605, 8.697, 19.59], [5.279, -0.746, 19.753], [1.803, 2.134, 25.095], [3.485, 3.267, 19.63], [8.928, 5.997, 20.88], [5.302, 2.136, 25.099], [8.63, 4.34, 19.643], [3.555, 2.092, 23.139], [6.912, 5.645, 19.338], [7.022, 1.766, 21.057], [8.805, 4.946, 25.151], [8.726, 8.724, 17.645], [1.816, 3.208, 21.52], [1.843, 5.92, 21.379], [1.763, 0.732, 21.058], [10.556, 7.349, 23.138], [7.056, 7.347, 23.134], [7.072, 7.038, 21.03], [10.557, 6.096, 24.723], [5.307, 4.944, 25.14], [3.544, 5.791, 19.383], [10.558, 2.099, 23.137], [8.845, 0.734, 21.324], [3.558, 6.091, 24.714], [3.557, 7.343, 23.13], [10.558, 0.842, 24.719], [7.058, -0.626, 23.327], [7.058, 0.84, 24.722], [3.544, 1.789, 21.032], [7.053, 0.282, 19.615], [8.808, -0.308, 25.145], [1.807, 8.757, 23.616], [3.557, 0.84, 24.723], [10.659, 7.258, 20.998], [5.284, 0.662, 21.31], [8.806, 7.388, 25.09], [3.53, 7.181, 21.013], [5.306, 7.385, 25.088], [8.809, 2.134, 25.093], [5.306, 3.502, 23.62], [7.058, 4.622, 23.329], [8.807, 3.509, 23.622], [4.806, 4.464, 17.632], [8.09, 7.19, 15.596], [5.288, 5.935, 21.222], [1.809, 7.386, 25.089], [5.308, 8.756, 23.616], [1.839, -0.104, 17.493], [8.895, -0.626, 19.8], [1.809, 4.945, 25.146], [3.678, 0.456, 19.449], [7.052, 2.095, 23.142], [10.415, 0.682, 19.364], [10.579, 3.61, 19.735], [1.788, 4.043, 15.335], [3.561, 8.409, 19.36], [0.821, 5.793, 13.991], [2.968, 5.725, 15.619], [10.663, 7.262, 16.562], [7.506, 2.58, 15.509], [9.115, 8.56, 15.894], [7.188, 4.976, 16.629], [9.168, 5.812, 18.099], [10.318, 0.945, 16.3], [7.33, 6.887, 17.711], [6.913, 3.153, 19.511], [1.227, 4.906, 17.308], [5.916, 3.763, 16.362], [1.81, 7.364, 15.072], [9.155, 2.409, 16.292], [8.054, 9.873, 15.345], [8.702, 3.249, 21.42], [5.731, 9.835, 17.352], [5.501, 1.945, 16.909], [5.964, 0.484, 14.58], [2.091, 2.352, 16.36], [4.431, 9.803, 12.985], [6.536, 0.518, 16.362], [3.699, 6.558, 17.426], [10.51, 8.88, 14.56], [6.977, 8.194, 19.387]]}, "run_times": ["melt and quench of 2 cells with the learned potential PET-MAD, 64 runs (172 atoms): 2,809 to 6,011 s each on 4 vCPUs (AMD EPYC, Intel Xeon).", "r²SCAN relaxation, 128 runs (172 atoms): 131 to 934 s each on 16 vCPUs (AMD EPYC, Intel Xeon).", "HSE06 single point, 4 runs (172 atoms): 763 to 1,164 s each on 16 vCPUs (Intel Xeon)."]}